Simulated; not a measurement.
{"formula": "Pd3PtCu2", "space_group": "Cmmm", "property": "plasma frequency and Fermi velocity", "method": {"name": "r²SCAN", "program": "The DFT code and BoltzTraP2 26.3.1", "known_error": "In our tests on 28 metals, its plasma frequencies missed the measured ones by 13% in the median and were mostly too high, most of all in the magnets Fe and FeSn, at 1.7 and 2.6 times the measured."}, "notes": ["BoltzTraP2 interpolated the bands from 2621 irreducible k-points. The sums over the Fermi surface are at 300 K, without spin–orbit coupling. The plasma frequency is Drude's, unscreened. All electrons are taken to have one mean free path λ, which isn't calculated. Correlations that make electrons heavier are left out."], "structure": {"cell": {"a": 3.85, "b": 11.535, "c": 3.769}, "sites": [["Pd", "2a", 0, 0, 0], ["Pd", "4i", 0, 0.33, 0], ["Pt", "2c", 0.5, 0, 0.5], ["Cu", "4j", 0, 0.1675, 0.5]], "relaxed_in": "r²SCAN", "starting_structure": "a calculated one from the Alexandria database"}, "values": {"plasma_frequency_eV": 5.25, "rms_fermi_velocity_1e5_m_per_s": 3.72, "resistivity_times_mean_free_path_1e-16_ohm_m2": 8.19, "lowest_plasma_frequency_eV": 4.73, "highest_plasma_frequency_eV": 5.63, "resistivity_times_mean_free_path_along_best_axis_1e-16_ohm_m2": 7.85, "resistivity_times_mean_free_path_along_worst_axis_1e-16_ohm_m2": 8.75}, "ground_state": {"method": "r²SCAN", "program": "dft", "energy_above_hull_meV_per_atom": 30, "magnetic_order": "none"}, "notes_on_the_results": {"notes": ["The plasma frequency is 5.63 eV along a, 5.36 along c and 4.73 along b, with a root mean square of 5.25. On their own k-mesh, these sums have 1.07 states per eV and atom at the Fermi level.", "The resistivity times λ is 7.85 × 10⁻¹⁶ Ω m² along a, 8.02 along c and 8.75 along b, with a harmonic mean of 8.19."]}, "run_times": {"this_property": ["r²SCAN single point with band energies, 5 runs (6 atoms, 540 k-points): from 17 s (bands at 156 k-points) to 26 s (bands at 320 k-points) on 4 vCPUs, summing to 1.8 min.", "r²SCAN single point with band energies, 4 runs (6 atoms, 540 k-points): from 10 s (bands at 874 k-points) to 15 s (bands at 1,017 k-points) on 16 vCPUs, summing to 48 s.", "BoltzTraP2, band interpolation and Boltzmann transport, 4 runs (6 atoms, 8 bands): from 8 s (156 irreducible k-points) to 41 s (2,621 irreducible k-points) on 4 vCPUs (AMD EPYC), summing to 71 s.", "Together these used 25 vCPU-minutes."]}}